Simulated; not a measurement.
{"material": "amorphous Ta₀.₇Ca₀.₃O₁.₂₅N₀.₅₃ on monolayer MoS₂", "family": "amorphous insulators on monolayer channels", "design": {"channel": "MoS2", "host": "Ta", "guest": "Ca", "share": 0.3, "nitrogen": 0.3}, "what": "one periodic stack of amorphous Ta₀.₇Ca₀.₃O₁.₂₅N₀.₅₃ and monolayer MoS₂, with two interfaces", "formula": "Ca12Mo12Ta28H8N22O53S24", "method": "A stack is periodic, with one perfect trigonal prismatic sheet of 12 formula units between the two faces of a film of the insulator. The film was melted and quenched alone by the learned potential PET-MAD, with every mass set to 25 u, and four hydrogens on each face, which extra anions balance (two H₂O in an oxide). Restraints kept it within 21 Å, the anions apart, and each hydrogen on an anion near its face. That potential, with D3's dispersion, laid the sheet on the film and set the stack's height. Then r²SCAN+rVV10 relaxed its atoms for up to about eight steps at Γ, and r²SCAN at one other k-point lined up the sheet and the film's middle by the potentials at their atoms. The insulator's edges are medians over 6 cells of the glass alone, which PET-MAD quenched and r²SCAN relaxed. They are from PBE0 with 1/ε∞ of exact exchange, in one snapshot of PET-MAD's zero-point and 300 K vibrations. The sheet is cut from the 2H crystal, as r²SCAN+rVV10 relaxes that. Its edges are the free sheet's in HSE06, each moved as spin–orbit coupling moves r²SCAN's. The code is our DFT code, but for the crystal, the spin–orbit shifts and the glass's ε∞, which are VASP's.", "check_against_measurements": {"summary": "This method failed its check, against 20 barriers for holes by photoemission on MoS₂ and WS₂ of one or more layers. A change of insulator was 1.31 eV off (root mean square), where 0.5 was allowed and predicting no change gives 1.28. The values were 1.0 eV off, and the worst, one each of TiO₂ and ZnO, 2.5 eV. Three changes of channel on silica were 0.95 eV off, against 0.57. Six conduction edges by internal photoemission were from 0.4 eV too low to 1.4 eV too high. These figures are from before hydrogen was tethered to the anions in the melt. The channel's gap, which the barrier for electrons subtracts, is unchecked, as are the density, the permittivity and the bonds.", "properties": {}}, "caveats": ["The barriers rest on the dipoles of the film's faces, which the potential and the assumed amount of hydrogen set, and the standard errors leave that out. The potential feels no long-range field, and nothing keeps a film unpolarised. So a stack's barriers are for the film's middle, between faces whose own can differ by 2 eV. An insulator that is grown on a sheet may meet it quite differently, and its screening of the sheet's gap isn't included.", "A stack has a gap if r²SCAN gives it over 0.3 eV at its one k-point. The others are averaged in, and the mean is unsound if they are the majority.", "By our own rule, a cell is partly crystallised if its cations' strongest Bragg peak is over half a perfect crystal's. Glassy ones have 0.15 to 0.4 of it, and some lie between.", "The hybrid's gaps of these glasses can miss those of real films by about 2 eV either way. Silica's is 9.9 eV against a measured 8.9 (Afanas'ev and Stesmans, 2000).", "The quick quench leaves defects in some films, such as molecules of water, or silicon with under four anions."], "this_stack": {"electron_barrier_ev": 0.984, "hole_barrier_ev": 1.123, "r2scan_gap_at_one_k_point_ev": 1.885}, "mean_of_all_stacks": {"electron_barrier_ev": 1.425, "hole_barrier_ev": 0.685, "percent_with_a_gap": 100.0}, "partly_crystallised": false, "strongest_bragg_peak_of_the_cations": 0.294, "closest_pair_across_without_hydrogen": {"atoms": "S–N", "angstrom": 2.98}, "hydrogens_on_no_anion": 0, "oxygens_with_two_or_more_hydrogens": 0, "quench_ps": 14.4, "structure_from_learned_potential": {"lattice_angstrom": [[11.0, 0.0, 0.0], [-5.5, 9.526, 0.0], [0.0, 0.0, 25.95]], "sites_fractional": [["Mo", 0.1798, 0.6756, 0.0481], ["S", 0.8457, 0.3417, 0.9885], ["S", 0.8481, 0.3428, 0.1083], ["Mo", 0.3481, 0.0097, 0.0499], ["S", 0.0119, 0.676, 0.9886], ["S", 0.0135, 0.6754, 0.1084], ["Mo", 0.1808, 0.176, 0.049], ["S", 0.8468, 0.8421, 0.9888], ["S", 0.8482, 0.8435, 0.1076], ["Mo", 0.3472, 0.5091, 0.0479], ["S", 0.0142, 0.1751, 0.9885], ["S", 0.0131, 0.1764, 0.1082], ["Mo", 0.5134, 0.8419, 0.0488], ["S", 0.1805, 0.5094, 0.9876], ["S", 0.18, 0.5087, 0.1077], ["Mo", 0.5141, 0.3427, 0.0492], ["S", 0.1842, 0.0107, 0.9905], ["S", 0.1802, 0.0098, 0.1094], ["Mo", 0.6802, 0.6755, 0.0486], ["S", 0.3479, 0.3418, 0.9887], ["S", 0.3472, 0.344, 0.1086], ["Mo", 0.8467, 0.0089, 0.0483], ["S", 0.5144, 0.6764, 0.9884], ["S", 0.5127, 0.6751, 0.1083], ["Mo", 0.6803, 0.1757, 0.049], ["S", 0.3474, 0.8442, 0.989], ["S", 0.3462, 0.8408, 0.1089], ["Mo", 0.8463, 0.5086, 0.0486], ["S", 0.5134, 0.1756, 0.9895], ["S", 0.515, 0.177, 0.1095], ["Mo", 0.0144, 0.843, 0.0487], ["S", 0.6797, 0.5082, 0.9889], ["S", 0.6813, 0.51, 0.109], ["Mo", 0.0134, 0.342, 0.0479], ["S", 0.6791, 0.0092, 0.9891], ["S", 0.6803, 0.0087, 0.1085], ["Ta", 0.5103, 0.3475, 0.3346], ["Ta", 0.7902, 0.0295, 0.5408], ["N", 0.8805, 0.8762, 0.6577], ["Ta", 0.1598, 0.5535, 0.8394], ["O", 0.9363, 0.4356, 0.374], ["Ta", 0.065, 0.8133, 0.3243], ["Ta", 0.5583, 0.6645, 0.398], ["O", 0.2938, 0.7763, 0.5329], ["O", 0.4338, 0.6361, 0.4769], ["O", 0.3243, 0.2964, 0.3037], ["O", 0.2262, 0.1674, 0.7978], ["Ta", 0.5684, 0.6669, 0.5302], ["O", 0.5187, 0.5888, 0.7932], ["Ca", 0.3053, 0.4538, 0.6535], ["O", 0.833, 0.214, 0.5659], ["N", 0.5705, 0.5018, 0.5485], ["O", 0.4122, 0.0315, 0.5778], ["O", 0.1241, 0.5605, 0.7696], ["O", 0.1839, 0.6546, 0.4377], ["N", 0.7097, 0.1873, 0.8473], ["O", 0.1375, 0.0146, 0.3112], ["O", 0.9728, 0.0766, 0.5729], ["Ca", 0.1751, 0.5534, 0.3606], ["O", 0.3849, 0.6773, 0.7105], ["O", 0.5448, 0.5433, 0.6627], ["N", 0.1158, 0.0244, 0.7116], ["Ta", 0.0418, 0.0441, 0.6364], ["Ca", 0.6093, 0.1987, 0.5371], ["N", 0.9046, 0.7029, 0.2819], ["O", 0.0528, 0.354, 0.4605], ["O", 0.259, 0.4422, 0.8509], ["O", 0.0615, 0.8521, 0.7853], ["N", 0.3984, 0.0852, 0.6957], ["Ca", 0.9152, 0.3713, 0.7395], ["O", 0.1176, 0.6846, 0.8705], ["O", 0.2787, 0.7801, 0.6385], ["O", 0.002, 0.5139, 0.5691], ["O", 0.6807, 0.6832, 0.4595], ["Ca", 0.1937, 0.5481, 0.5112], ["N", 0.0117, 0.7912, 0.3953], ["O", 0.1817, 0.7405, 0.3198], ["Ta", 0.987, 0.372, 0.6077], ["N", 0.942, 0.1746, 0.7739], ["Ta", 0.0085, 0.7761, 0.8551], ["N", 0.7097, 0.7849, 0.2232], ["O", 0.8099, 0.5834, 0.6184], ["N", 0.0523, 0.9308, 0.8909], ["Ta", 0.627, 0.1555, 0.6725], ["N", 0.2671, 0.3786, 0.7425], ["O", 0.4161, 0.0835, 0.8048], ["O", 0.3855, 0.5706, 0.3691], ["O", 0.7746, 0.6932, 0.7455], ["N", 0.0303, 0.7053, 0.6894], ["Ta", 0.3475, 0.3722, 0.8068], ["O", 0.2781, 0.8391, 0.7484], ["Ta", 0.103, 0.1914, 0.7412], ["Ta", 0.6235, 0.4726, 0.6169], ["O", 0.01, 0.7576, 0.5045], ["Ta", 0.188, 0.6818, 0.7006], ["O", 0.7655, 0.4364, 0.7789], ["Ta", 0.7269, 0.6811, 0.281], ["Ta", 0.119, 0.1618, 0.3445], ["O", 0.6344, 0.273, 0.315], ["N", 0.6355, 0.893, 0.7671], ["O", 0.5758, 0.4786, 0.3876], ["O", 0.9406, 0.0247, 0.3729], ["O", 0.2168, 0.2248, 0.4052], ["Ta", 0.882, 0.314, 0.4295], ["Ta", 0.4686, 0.7272, 0.7768], ["O", 0.5875, 0.8554, 0.4043], ["N", 0.4776, 0.708, 0.5879], ["O", 0.9846, 0.3997, 0.8553], ["O", 0.8225, 0.2905, 0.6594], ["N", 0.6946, 0.758, 0.3424], ["O", 0.8665, 0.0659, 0.478], ["Ta", 0.1298, 0.7887, 0.4486], ["N", 0.7697, 0.1468, 0.3903], ["N", 0.6635, 0.1677, 0.7442], ["O", 0.4167, 0.1873, 0.3751], ["O", 0.046, 0.2076, 0.6699], ["Ta", 0.2729, 0.0084, 0.7562], ["Ca", 0.4384, 0.8515, 0.4604], ["O", 0.5919, 0.4835, 0.2785], ["Ta", 0.3535, 0.1196, 0.6279], ["Ca", 0.1155, 0.2235, 0.5078], ["O", 0.7482, 0.8366, 0.5456], ["O", 0.145, 0.0526, 0.4806], ["O", 0.4617, 0.2473, 0.4864], ["Ta", 0.7498, 0.9795, 0.359], ["O", 0.5942, 0.9844, 0.642], ["O", 0.1003, 0.4889, 0.6683], ["O", 0.7407, 0.0356, 0.2945], ["Ca", 0.629, 0.7841, 0.6678], ["Ta", 0.6915, 0.5539, 0.8014], ["O", 0.0702, 0.2885, 0.3182], ["N", 0.524, 0.3688, 0.8209], ["O", 0.7663, 0.3421, 0.475], ["Ta", 0.9519, 0.8117, 0.7151], ["Ta", 0.6102, 0.2404, 0.8035], ["N", 0.795, 0.9831, 0.8667], ["Ca", 0.8508, 0.2734, 0.3084], ["Ta", 0.3161, 0.1273, 0.4439], ["Ca", 0.6584, 0.4655, 0.4676], ["N", 0.8075, 0.6512, 0.8557], ["Ta", 0.4222, 0.8503, 0.5861], ["Ca", 0.9085, 0.876, 0.4617], ["O", 0.5914, 0.9713, 0.5308], ["N", 0.5716, 0.2717, 0.6253], ["O", 0.2851, 0.2433, 0.623], ["Ca", 0.0307, 0.7301, 0.5899], ["Ta", 0.7585, 0.0659, 0.806], ["O", 0.1561, 0.9706, 0.6093], ["O", 0.3561, 0.715, 0.8325], ["N", 0.3137, 0.9556, 0.442], ["O", 0.1436, 0.3771, 0.5765], ["H", 0.7595, 0.7998, 0.1889], ["H", 0.3272, 0.3606, 0.2779], ["H", 0.6021, 0.1884, 0.3356], ["H", 0.6609, 0.8421, 0.2243], ["H", 0.8854, 0.3261, 0.8608], ["H", 0.8285, 0.9125, 0.8686], ["H", 0.7995, 0.0228, 0.9023], ["H", 0.0771, 0.0255, 0.9048]]}, "structure_after_r2scan": {"lattice_angstrom": [[11.0, 0.0, 0.0], [-5.5, 9.526, 0.0], [0.0, 0.0, 25.95]], "sites_fractional": [["Mo", 0.1741, 0.7163, 0.0412], ["S", 0.8402, 0.3828, 0.9813], ["S", 0.8417, 0.383, 0.1019], ["Mo", 0.3417, 0.0495, 0.0423], ["S", 0.0057, 0.7175, 0.9819], ["S", 0.0083, 0.7162, 0.102], ["Mo", 0.1749, 0.2165, 0.0422], ["S", 0.8413, 0.8824, 0.9823], ["S", 0.8413, 0.8835, 0.1019], ["Mo", 0.3413, 0.5495, 0.0413], ["S", 0.0079, 0.2155, 0.9814], ["S", 0.0078, 0.217, 0.102], ["Mo", 0.5075, 0.8823, 0.0417], ["S", 0.1742, 0.5491, 0.9809], ["S", 0.1744, 0.5497, 0.1012], ["Mo", 0.5078, 0.3827, 0.0423], ["S", 0.1758, 0.0501, 0.9825], ["S", 0.1752, 0.0501, 0.1026], ["Mo", 0.674, 0.7158, 0.0422], ["S", 0.3416, 0.382, 0.9816], ["S", 0.3412, 0.3838, 0.1022], ["Mo", 0.8411, 0.0498, 0.042], ["S", 0.5086, 0.7162, 0.9812], ["S", 0.507, 0.7157, 0.1019], ["Mo", 0.6744, 0.2164, 0.0419], ["S", 0.3414, 0.8836, 0.9813], ["S", 0.3405, 0.8814, 0.1018], ["Mo", 0.8406, 0.5496, 0.042], ["S", 0.5077, 0.2163, 0.9818], ["S", 0.5083, 0.2162, 0.1024], ["Mo", 0.0084, 0.8837, 0.0423], ["S", 0.6735, 0.549, 0.9818], ["S", 0.6746, 0.5496, 0.1025], ["Mo", 0.0076, 0.3828, 0.0413], ["S", 0.6742, 0.05, 0.9819], ["S", 0.6739, 0.0491, 0.102], ["Ta", 0.52, 0.3393, 0.3354], ["Ta", 0.7986, 0.0165, 0.5431], ["N", 0.8868, 0.8679, 0.6607], ["Ta", 0.1542, 0.5534, 0.8422], ["O", 0.9449, 0.4242, 0.3751], ["Ta", 0.0818, 0.8123, 0.3297], ["Ta", 0.5687, 0.6523, 0.3997], ["O", 0.3038, 0.7643, 0.533], ["O", 0.4455, 0.6213, 0.4781], ["O", 0.3308, 0.2963, 0.3085], ["O", 0.1878, 0.1731, 0.8164], ["Ta", 0.5824, 0.6572, 0.5319], ["O", 0.5026, 0.5851, 0.7977], ["Ca", 0.3006, 0.425, 0.6593], ["O", 0.8326, 0.1993, 0.568], ["N", 0.5968, 0.4996, 0.5523], ["O", 0.4157, 0.0159, 0.5736], ["O", 0.1265, 0.5534, 0.7706], ["O", 0.1953, 0.6548, 0.441], ["N", 0.6712, 0.1604, 0.8471], ["O", 0.152, 0.0099, 0.3142], ["O", 0.9796, 0.0672, 0.5771], ["Ca", 0.1853, 0.5515, 0.3642], ["O", 0.3831, 0.6462, 0.7088], ["O", 0.542, 0.5171, 0.6656], ["N", 0.1103, 0.0066, 0.7221], ["Ta", 0.0508, 0.0384, 0.6403], ["Ca", 0.6136, 0.1805, 0.5347], ["N", 0.9191, 0.6951, 0.2885], ["O", 0.0657, 0.3488, 0.4611], ["O", 0.2415, 0.4419, 0.8589], ["O", 0.0576, 0.8113, 0.7879], ["N", 0.3898, 0.0467, 0.6894], ["Ca", 0.9057, 0.3609, 0.747], ["O", 0.1005, 0.6702, 0.8782], ["O", 0.2858, 0.7562, 0.637], ["O", 0.0025, 0.4994, 0.5716], ["O", 0.6924, 0.6724, 0.4602], ["Ca", 0.2016, 0.5365, 0.5136], ["N", 0.033, 0.7923, 0.4013], ["O", 0.199, 0.7422, 0.3232], ["Ta", 0.9875, 0.3554, 0.6088], ["N", 0.9193, 0.155, 0.7744], ["Ta", 0.9915, 0.7589, 0.8572], ["N", 0.7365, 0.7835, 0.2253], ["O", 0.8192, 0.5671, 0.6339], ["N", 0.0233, 0.9234, 0.8845], ["Ta", 0.6331, 0.141, 0.6716], ["N", 0.2581, 0.3593, 0.7478], ["O", 0.3827, 0.0724, 0.7965], ["O", 0.3945, 0.5609, 0.371], ["O", 0.7639, 0.6792, 0.7452], ["N", 0.0665, 0.7274, 0.693], ["Ta", 0.3294, 0.3652, 0.8149], ["O", 0.3132, 0.8113, 0.7502], ["Ta", 0.0926, 0.1717, 0.7516], ["Ta", 0.6341, 0.4593, 0.6216], ["O", 0.0131, 0.7438, 0.5088], ["Ta", 0.197, 0.6599, 0.6992], ["O", 0.7377, 0.4196, 0.7783], ["Ta", 0.7423, 0.6728, 0.2834], ["Ta", 0.1312, 0.155, 0.3486], ["O", 0.6394, 0.2577, 0.3185], ["N", 0.6187, 0.88, 0.7633], ["O", 0.5868, 0.4678, 0.3891], ["O", 0.9506, 0.0115, 0.3752], ["O", 0.217, 0.2157, 0.4119], ["Ta", 0.8929, 0.3029, 0.4305], ["Ta", 0.4485, 0.7225, 0.7768], ["O", 0.5997, 0.8439, 0.4052], ["N", 0.4901, 0.6964, 0.5883], ["O", 0.9636, 0.3932, 0.8456], ["O", 0.8284, 0.2705, 0.6636], ["N", 0.7069, 0.7472, 0.3442], ["O", 0.8811, 0.0607, 0.4809], ["Ta", 0.1472, 0.7917, 0.4561], ["N", 0.7827, 0.1362, 0.3914], ["N", 0.6475, 0.1534, 0.7445], ["O", 0.4135, 0.1778, 0.3752], ["O", 0.0535, 0.1949, 0.6757], ["Ta", 0.2648, 0.9577, 0.7466], ["Ca", 0.4472, 0.8343, 0.4606], ["O", 0.6035, 0.4743, 0.2804], ["Ta", 0.3576, 0.1017, 0.6239], ["Ca", 0.121, 0.209, 0.5073], ["O", 0.7634, 0.8258, 0.5455], ["O", 0.1548, 0.0329, 0.4828], ["O", 0.4712, 0.2444, 0.4879], ["Ta", 0.7612, 0.9687, 0.36], ["O", 0.5975, 0.9682, 0.641], ["O", 0.0968, 0.4719, 0.6702], ["O", 0.7503, 0.0239, 0.2956], ["Ca", 0.6292, 0.7619, 0.675], ["Ta", 0.6698, 0.544, 0.8026], ["O", 0.0755, 0.2746, 0.3219], ["N", 0.5036, 0.3556, 0.8236], ["O", 0.7744, 0.3286, 0.475], ["Ta", 0.9486, 0.7973, 0.7176], ["Ta", 0.5863, 0.2263, 0.8018], ["N", 0.7666, 0.9564, 0.8644], ["Ca", 0.8574, 0.261, 0.3091], ["Ta", 0.3279, 0.12, 0.4454], ["Ca", 0.6739, 0.4584, 0.4695], ["N", 0.791, 0.6333, 0.8564], ["Ta", 0.4323, 0.8362, 0.5867], ["Ca", 0.9159, 0.8646, 0.4635], ["O", 0.6009, 0.9553, 0.5302], ["N", 0.5767, 0.2555, 0.626], ["O", 0.28, 0.2201, 0.6252], ["Ca", 0.0291, 0.7155, 0.594], ["Ta", 0.7355, 0.0509, 0.8055], ["O", 0.1575, 0.9542, 0.6131], ["O", 0.3454, 0.7095, 0.8378], ["N", 0.3364, 0.9547, 0.445], ["O", 0.1448, 0.3616, 0.578], ["H", 0.8034, 0.82, 0.195], ["H", 0.3292, 0.3695, 0.2885], ["H", 0.6033, 0.1718, 0.3386], ["H", 0.6888, 0.8417, 0.2294], ["H", 0.8853, 0.3384, 0.8682], ["H", 0.8338, 0.9171, 0.868], ["H", 0.7458, 0.9781, 0.9003], ["H", 0.0752, 0.0298, 0.8853]]}, "definitions": "The barrier for holes is the channel's valence edge less the insulator's, and that for electrons is the insulator's conduction edge less the channel's. By our own rule, the glass's valence edge passes over one filled level for every 20 anions, which in oxides usually puts it 0.2 to 0.7 eV under the highest, and with nitrogen can put it further. Its conduction edge passes over up to as many empty levels that are spread over fewer than ten atoms.", "run_times": ["r²SCAN and HSE06 on the channel in our DFT code, 2 runs (3 to 12 atoms): 8 to 30 s each on 16 vCPUs (AMD EPYC, Intel Xeon).", "melt, quench and vibrations of the glass with PET-MAD, 6 runs (103 atoms): 1,207 to 2,504 s each on 4 vCPUs (AMD EPYC, Intel Xeon).", "r²SCAN relaxation of the glass in our DFT code, 6 runs (103 atoms): 112 to 318 s each on 16 vCPUs (AMD EPYC, Intel Xeon).", "levels of the glass in our DFT code, once with HSE06 and twice with dielectric-dependent PBE0, 6 runs (103 atoms): 246 to 1,634 s each on 16 vCPUs (AMD EPYC, Intel Xeon).", "melt and quench of the film with PET-MAD, 16 runs (123 atoms): 855 to 2,671 s each on 4 vCPUs (AMD EPYC, Intel Xeon).", "relaxation of the sheet on the film with PET-MAD and D3, 16 runs (159 atoms): 214 to 642 s each on 4 vCPUs (AMD EPYC, Intel Xeon).", "r²SCAN+rVV10 relaxation of the stack in our DFT code, 16 runs (159 atoms): 57 to 133 s each on 16 vCPUs (AMD EPYC, Intel Xeon)."]}